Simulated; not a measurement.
{"formula": "ZrS2", "space_group": "P-3m1", "property": "relaxed structure and ground state", "method": {"name": "revPBE+D3", "program": "dft", "in_general": "The crystal is relaxed with density functional theory in a plane-wave PAW code, using revPBE+D3, with spin. That is revPBE, a GGA functional, with the D3(BJ) correction for dispersion forces. DFT starts from a learned potential's guess (PET-MAD or PET-OMat) where that lies near the starting structure, and from the starting structure too where the guess goes far. A few collinear magnetic orders are tried wherever a moment survives, and the relaxation keeps the starting symmetry unless such an order lowers it. All this is at 0 K, for perfectly ordered crystals, without zero-point energy, spin–orbit coupling or a Hubbard U."}, "structure": {"cell": {"a": 3.611, "c": 5.572}, "sites": [["Zr", "1a", 0, 0, 0], ["S", "2d", "1/3", "2/3", 0.2634]], "relaxed_in": "revPBE+D3", "starting_structure": "a calculated one from the Materials Project", "before_relaxation": {"space_group": "P-3m1", "cell": {"a": 3.691, "c": 6.041}, "sites": [["Zr", "1a", 0, 0, 0], ["S", "2d", "1/3", "2/3", 0.2379]]}}, "values": {"volume_Å3_per_atom": 20.97, "density_g_per_cm3": 4.1, "formation_energy_eV_per_atom": -1.615, "band_gap_eV": 0.48, "least_direct_gap_eV": 1.3, "magnetic_order": "none"}, "notes_on_the_results": {"notes": ["Relaxed ZrS₂: space group P-3m1, 3 atoms in the primitive cell, 20.97 Å³ per atom, 4.10 g/cm³", "Neighbours: Zr has 6 S at 2.55 Å [ZrS₆ octahedron]. S has 3 Zr at 2.55 Å. The shortest Zr–Zr distance is 3.61 Å.", "The strongest bonds, judged by their lengths, form layers, and the shortest contact between those is S–S at 3.36 Å.", "Formation energy: −1.615 eV per atom, from hcp Zr (space group P6_3/mmc) and orthorhombic S₈ (space group Fddd).", "Magnetism: no moments survive from a start with parallel spins.", "Band gap (revPBE+D3): 0.48 eV, indirect, from Γ to L. The least direct gap is 1.30 eV, at Γ."]}, "run_times": {"this_calculation": ["revPBE+D3 single point, 2 runs (3 atoms): 2 s (144 k-points, spin-polarised) and 2 s (800 k-points) on 4 vCPUs (Intel Xeon).", "revPBE+D3 relaxation, 3 runs (3 atoms): from 7 s (144 k-points, 7 steps) to 11 s (700 k-points, 5 steps) on 4 vCPUs (Intel Xeon), summing to 25 s.", "revPBE+D3 single point with band energies, 3 runs (3 atoms, 450 k-points): from 1 s (bands at 15 k-points) to 2 s (bands at 26 k-points) on 4 vCPUs, summing to 5 s.", "s-dftd3, D3 dispersion energies at several volumes (3 atoms): 1 s on 4 vCPUs (AMD EPYC).", "Together these used 2.3 vCPU-minutes."]}}